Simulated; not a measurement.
{"formula": "Cu4CdZnSn2S8", "space_group": "P-42m", "property": "point defect", "of": {"defect": "S vacancy", "site": ["S", "4n", 0.2569, 0.2569, 0.142]}, "method": {"name": "DD-RSH-CAM supercell at one k-point, with the atoms held where r²SCAN left them after a search in PBEsol, and corrected for its size", "program": "VASP 6.6.1, with our DFT code for the band gap and the permittivities, and pydefect 0.10.1 for the correction", "known_error": "Seven anion vacancies' levels were 0.2 eV from measured ones on average."}, "notes": ["Those differ slightly, which adds to the error of any difference between the runs, and can by itself fail a check.", "The remaining notes are on the crystal's structure and ground state.", "r²SCAN puts Cu's and Ag's filled d levels too high, so such a compound's gap is typically 0.6 to 1.1 eV too narrow, and can close."], "caution": "Some of these results are doubtful; see the notes after them.", "structure": {"cell": {"a": 5.488, "c": 10.894}, "sites": [["Cu", "4m", 0, 0.5, 0.256], ["Cd", "1a", 0, 0, 0], ["Zn", "1b", 0.5, 0.5, 0.5], ["Sn", "1c", 0, 0, 0.5], ["Sn", "1d", 0.5, 0.5, 0], ["S", "4n", 0.2569, 0.2569, 0.142], ["S", "4n", 0.2558, 0.2558, 0.6303]], "relaxed_in": "r²SCAN", "starting_structure": "a calculated one from the Materials Project"}, "values": {"host_band_gap_eV": 1.53, "stable_charges": [0], "further_charges_may_be_stable": true, "transition_levels": []}, "ground_state": {"method": "r²SCAN", "program": "our DFT code", "energy_above_hull_meV_per_atom": 10, "magnetic_order": "none"}, "notes_on_the_results": {"notes": ["Charges from +2 to 0 were calculated, in a supercell of 64 atoms whose images lie 11.0 Å apart. There, at one mean-value k-point, away from Γ, VASP relaxed seven defect structures with PBEsol, and then, with r²SCAN, the best at each charge that the defect held. A relaxation stops, often at its first step in the second functional, once it is predicted to gain under 4 meV more in the first or 8 meV in the second, and that gain is counted. One that runs out of steps may have up to 50 meV left. The size correction (after Kumagai and Oba) uses a static permittivity of 11.0 to 11.5 by axis, from our DFT code's perturbation theory with r²SCAN. That functional gives this crystal a direct gap of only 0.31 eV, so the permittivity is a rough one, from a coarse k-mesh that avoids the points of high symmetry. Of two sites it is on the one that is lowest at a charge of +2, by 0.08 eV in PBEsol. Its other charges were started only there, and on another site its levels may differ.", "VASP then ran DD-RSH-CAM on one of the defect's structures and on the perfect cell, with the atoms held. Those are the states that were stable in r²SCAN or might become so, and the hybrid hasn't tested any other charge. The valence-band top is the perfect cell's highest level, moved by r²SCAN's step from its k-point to the true top, and the gap of 1.5 eV is DD-RSH-CAM's by our DFT code. These values leave out spin–orbit coupling, which narrows the ground state's gap by 0.02 eV. DD-RSH-CAM's share of exact exchange falls from 100% at short range to 10% at long range, which is the inverse of the crystal's electronic permittivity, and is half way between at 0.4 Å. In our tests DD-RSH-CAM gives Cu₂O its measured gap, but makes those of CuCl, CuBr and CuI 0.5 to 0.8 eV too wide.", "The defect is neutral at every Fermi level, with no level found in the gap. No positive state was found to be stable in the gap. No negative state was found to be stable in the gap.", "Counting from the valence-band top, the study from r²SCAN's energies, in HSE06's gap of 1.1 eV, has no level in the gap.", "At a charge of 0, its 2 nearest Cu (at first 2.30 Å away) move about 0.55 Å outwards, its nearest Sn (at first 2.44 Å away) moves about 0.45 Å inwards, and its nearest Cd (at first 2.52 Å away) moves about 0.35 Å inwards.", "No run was made at a negative charge, since the search stops where PBEsol shows no level of the defect's own for more electrons, so such a state isn't ruled out."]}, "run_times": {"this_property": ["Our DFT code, r²SCAN DFPT permittivity and Born charges with their ground state (16 atoms, 128 k-points, further k-points of its own for the field's response): 90 s on 16 vCPUs (AMD EPYC).", "Our DFT code, RPA@r²SCAN dielectric matrix at one q-point with its ground state (16 atoms, 2 k-points, 1,369 empty bands, 150 eV screening cutoff): 45 s on 16 vCPUs (Intel Xeon).", "Our DFT code, DD-RSH-CAM single point (16 atoms, 75 k-points): 3.6 min on 16 vCPUs (Intel Xeon).", "Our DFT code, DD-RSH-CAM's screened stand-in single point with band energies (16 atoms, 75 k-points, bands at 4 k-points): 5.0 min on 16 vCPUs (Intel Xeon).", "Our DFT code, r²SCAN single point (16 atoms, 36 k-points): 11 s on 4 vCPUs (Intel Xeon).", "Our DFT code, HSE06 single point with band energies (16 atoms, 75 k-points, bands at 4 k-points): 4.2 min on 16 vCPUs (Intel Xeon).", "Our DFT code, r²SCAN single point with band energies (16 atoms, 64 k-points, bands at 4 k-points): 12 s on 4 vCPUs (Intel Xeon).", "Our DFT code, r²SCAN DFPT permittivity and Born charges with their ground state (16 atoms, 32 k-points): 3.0 min on 16 vCPUs (Intel Xeon).", "Our DFT code, r²SCAN DFPT Γ-point phonons with their ground state (16 atoms, 32 k-points): 17 min on 16 vCPUs (Intel Xeon).", "pydefect, finite-size charge corrections, 4 runs: 1 to 2 s each on 4 vCPUs (AMD EPYC), summing to 7 s.", "Its runs, timed or not, include those on the perfect crystal, and the semilocal search for the defect's structures."]}}